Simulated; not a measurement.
{"series": "A free film of polar orthorhombic (Pca2₁) HfO2 with (111) faces, 4 layers of cations thick, at its crystal's own lattice", "what_changes": "what cancels the polarisation's bound charge", "about": "These values are gathered from the members' own records, and the series may have further members that aren't given here. A pair of members is compared in the methods that have both. The methods disagree on it if two put it in opposite orders, each by more than any stated margin, and it's otherwise too close to tell if one is within that margin. Signs are counted likewise. A percentage is null where the mean size is within the margin. Agreement between methods doesn't show that they're right.", "quantities": [{"quantity": "the film's gap, in eV", "methods_and_checks": [{"for": ["nothing"], "about": "Single points, in VASP unless another code is named, on r²SCAN+rVV10 structures that the learned potential PET-MAD searched, at 0 K with static nuclei. One-shot HSE06 is HSE06's energy and levels on r²SCAN+rVV10's orbitals, without self-consistency. The crystals' ionisation energies in HSE06, one-shot or self-consistent, against 9 from photoemission on oxides and GaN: 7% off on average (our mark is 10%), and 3 are too large in size; the changes between them are 71% off (mark 50%), and 24 of 27 go the right way. This missed our marks. A search with twice the effort, from another seed, found a lower form, by over 0.02 J/m², in 0 of 40 bare films that keep their phase. The largest gain was 0.00 J/m², or 0% of their mean surface energy. The records give the forms so found, but a film with no such start may have missed as much. One-shot gaps are wider than self-consistent ones by 10% in TiO2, 32% in CeO2, and within 5% of them in our other compounds that had both."}, {"for": ["1 × (F⁻ added on the polarisation's positive face and O replaced by F on its negative one)"], "about": "Single points, in VASP unless another code is named, on r²SCAN+rVV10 structures that the learned potential PET-MAD searched, at 0 K with static nuclei. One-shot HSE06 is HSE06's energy and levels on r²SCAN+rVV10's orbitals, without self-consistency. The crystals' ionisation energies in HSE06, one-shot or self-consistent, against 9 from photoemission on oxides and GaN: 7% off on average (our mark is 10%), and 3 are too large in size; the changes between them are 71% off (mark 50%), and 24 of 27 go the right way. This missed our marks. A search with twice the effort, from another seed, found a lower form, by over 0.02 J/m², in 3 of 34 films with an ending or moved ions that keep their phase. The largest gain was 0.09 J/m², or 8% of their mean surface energy. The records give the forms so found, but a film with no such start may have missed as much. One-shot gaps are wider than self-consistent ones by 10% in TiO2, 32% in CeO2, and within 5% of them in our other compounds that had both."}, {"for": ["1 × (OH⁻ added on the polarisation's positive face and H⁺ added on its negative one)"], "about": "Single points, in VASP unless another code is named, on r²SCAN+rVV10 structures that the learned potential PET-MAD searched, at 0 K with static nuclei. One-shot HSE06 is HSE06's energy and levels on r²SCAN+rVV10's orbitals, without self-consistency. The crystals' ionisation energies in HSE06, one-shot or self-consistent, against 9 from photoemission on oxides and GaN: 7% off on average (our mark is 10%), and 3 are too large in size; the changes between them are 71% off (mark 50%), and 24 of 27 go the right way. This missed our marks. A search with twice the effort, from another seed, found a lower form, by over 0.02 J/m², in 3 of 34 films with an ending or moved ions that keep their phase. The largest gain was 0.09 J/m², or 8% of their mean surface energy. The records give the forms so found, but a film with no such start may have missed as much. With hydrogen on the faces, the levels depend on which of several nearly tied arrangements is lowest. In 33 of our first 94 watered films with several forms, those within 0.1 eV of each other differed by over 0.5 eV in the vacuum's step, and by up to 1.9 eV, or 30% of an ionisation energy. One-shot gaps are wider than self-consistent ones by 10% in TiO2, 32% in CeO2, and within 5% of them in our other compounds that had both."}], "members": [{"member": "nothing", "note": "Its faces have over 11 μC/cm² of uncancelled charge.", "r²SCAN+rVV10": 3.29, "one-shot HSE06": 4.46, "HSE06": 4.23}, {"member": "1 × (F⁻ added on the polarisation's positive face and O replaced by F on its negative one)", "r²SCAN+rVV10": 4.69, "one-shot HSE06": 5.93, "HSE06": 5.8}, {"member": "1 × (OH⁻ added on the polarisation's positive face and H⁺ added on its negative one)", "r²SCAN+rVV10": 4.45, "one-shot HSE06": 5.69}], "agreement": {"margin": 0.05, "all methods": {"on_each_member's_sign": {"agree": 3, "disagree": 0}, "on_each_pair's_order": {"agree": 3, "disagree": 0}}, "one-shot HSE06 against r²SCAN+rVV10": {"on_each_member's_sign": {"agree": 3, "disagree": 0}, "on_each_pair's_order": {"agree": 3, "disagree": 0}, "mean_difference": 1.22, "mean_absolute_difference_as_percent_of_the_mean_size": 29.4, "mean_absolute_difference_in_changes_between_members_as_percent_of_their_mean_size": 5.0}, "HSE06 against r²SCAN+rVV10": {"on_each_member's_sign": {"agree": 2, "disagree": 0}, "on_each_pair's_order": {"agree": 1, "disagree": 0}, "mean_difference": 1.02, "mean_absolute_difference_as_percent_of_the_mean_size": 25.7, "mean_absolute_difference_in_changes_between_members_as_percent_of_their_mean_size": 12.1}}}, {"quantity": "the crystal's ionisation energy through the film's faces, as their mean, in eV", "methods_and_checks": [{"for": ["nothing"], "about": "Single points, in VASP unless another code is named, on r²SCAN+rVV10 structures that the learned potential PET-MAD searched, at 0 K with static nuclei. One-shot HSE06 is HSE06's energy and levels on r²SCAN+rVV10's orbitals, without self-consistency. The crystals' ionisation energies in HSE06, one-shot or self-consistent, against 9 from photoemission on oxides and GaN: 7% off on average (our mark is 10%), and 3 are too large in size; the changes between them are 71% off (mark 50%), and 24 of 27 go the right way. This missed our marks. A search with twice the effort, from another seed, found a lower form, by over 0.02 J/m², in 0 of 40 bare films that keep their phase. The largest gain was 0.00 J/m², or 0% of their mean surface energy. The records give the forms so found, but a film with no such start may have missed as much. One-shot gaps are wider than self-consistent ones by 10% in TiO2, 32% in CeO2, and within 5% of them in our other compounds that had both."}, {"for": ["1 × (F⁻ added on the polarisation's positive face and O replaced by F on its negative one)"], "about": "Single points, in VASP unless another code is named, on r²SCAN+rVV10 structures that the learned potential PET-MAD searched, at 0 K with static nuclei. One-shot HSE06 is HSE06's energy and levels on r²SCAN+rVV10's orbitals, without self-consistency. The crystals' ionisation energies in HSE06, one-shot or self-consistent, against 9 from photoemission on oxides and GaN: 7% off on average (our mark is 10%), and 3 are too large in size; the changes between them are 71% off (mark 50%), and 24 of 27 go the right way. This missed our marks. A search with twice the effort, from another seed, found a lower form, by over 0.02 J/m², in 3 of 34 films with an ending or moved ions that keep their phase. The largest gain was 0.09 J/m², or 8% of their mean surface energy. The records give the forms so found, but a film with no such start may have missed as much. One-shot gaps are wider than self-consistent ones by 10% in TiO2, 32% in CeO2, and within 5% of them in our other compounds that had both."}, {"for": ["1 × (OH⁻ added on the polarisation's positive face and H⁺ added on its negative one)"], "about": "Single points, in VASP unless another code is named, on r²SCAN+rVV10 structures that the learned potential PET-MAD searched, at 0 K with static nuclei. One-shot HSE06 is HSE06's energy and levels on r²SCAN+rVV10's orbitals, without self-consistency. The crystals' ionisation energies in HSE06, one-shot or self-consistent, against 9 from photoemission on oxides and GaN: 7% off on average (our mark is 10%), and 3 are too large in size; the changes between them are 71% off (mark 50%), and 24 of 27 go the right way. This missed our marks. A search with twice the effort, from another seed, found a lower form, by over 0.02 J/m², in 3 of 34 films with an ending or moved ions that keep their phase. The largest gain was 0.09 J/m², or 8% of their mean surface energy. The records give the forms so found, but a film with no such start may have missed as much. With hydrogen on the faces, the levels depend on which of several nearly tied arrangements is lowest. In 33 of our first 94 watered films with several forms, those within 0.1 eV of each other differed by over 0.5 eV in the vacuum's step, and by up to 1.9 eV, or 30% of an ionisation energy. One-shot gaps are wider than self-consistent ones by 10% in TiO2, 32% in CeO2, and within 5% of them in our other compounds that had both."}], "members": [{"member": "nothing", "note": "Its faces have over 11 μC/cm² of uncancelled charge."}, {"member": "1 × (F⁻ added on the polarisation's positive face and O replaced by F on its negative one)", "r²SCAN+rVV10": 7.63, "one-shot HSE06": 8.38, "HSE06": 8.37}, {"member": "1 × (OH⁻ added on the polarisation's positive face and H⁺ added on its negative one)", "r²SCAN+rVV10": 6.81, "one-shot HSE06": 7.56}], "agreement": {"margin": 0.05, "all methods": {"on_each_member's_sign": {"agree": 2, "disagree": 0}, "on_each_pair's_order": {"agree": 1, "disagree": 0}}, "one-shot HSE06 against r²SCAN+rVV10": {"on_each_member's_sign": {"agree": 2, "disagree": 0}, "on_each_pair's_order": {"agree": 1, "disagree": 0}, "mean_difference": 0.75, "mean_absolute_difference_as_percent_of_the_mean_size": 10.4, "mean_absolute_difference_in_changes_between_members_as_percent_of_their_mean_size": 0.0}}}, {"quantity": "the mean surface stress, in N/m", "methods_and_checks": [{"for": ["nothing"], "about": "Single points, in VASP unless another code is named, on r²SCAN+rVV10 structures that the learned potential PET-MAD searched, at 0 K with static nuclei. One-shot HSE06 is HSE06's energy and levels on r²SCAN+rVV10's orbitals, without self-consistency. It hasn't been checked against measurements. A search with twice the effort, from another seed, found a lower form, by over 0.02 J/m², in 0 of 40 bare films that keep their phase. The largest gain was 0.00 J/m², or 0% of their mean surface energy. The records give the forms so found, but a film with no such start may have missed as much."}, {"for": ["1 × (F⁻ added on the polarisation's positive face and O replaced by F on its negative one)", "1 × (OH⁻ added on the polarisation's positive face and H⁺ added on its negative one)"], "about": "Single points, in VASP unless another code is named, on r²SCAN+rVV10 structures that the learned potential PET-MAD searched, at 0 K with static nuclei. One-shot HSE06 is HSE06's energy and levels on r²SCAN+rVV10's orbitals, without self-consistency. It hasn't been checked against measurements. A search with twice the effort, from another seed, found a lower form, by over 0.02 J/m², in 3 of 34 films with an ending or moved ions that keep their phase. The largest gain was 0.09 J/m², or 8% of their mean surface energy. The records give the forms so found, but a film with no such start may have missed as much."}], "members": [{"member": "nothing", "note": "Its faces have over 11 μC/cm² of uncancelled charge."}, {"member": "1 × (F⁻ added on the polarisation's positive face and O replaced by F on its negative one)", "r²SCAN+rVV10": 3.73}, {"member": "1 × (OH⁻ added on the polarisation's positive face and H⁺ added on its negative one)", "r²SCAN+rVV10": 4.23}]}, {"quantity": "the vacuum's level beside the polarisation's negative face, over that beside its positive one, in eV", "methods_and_checks": [{"for": ["nothing"], "about": "Single points, in VASP unless another code is named, on r²SCAN+rVV10 structures that the learned potential PET-MAD searched, at 0 K with static nuclei. One-shot HSE06 is HSE06's energy and levels on r²SCAN+rVV10's orbitals, without self-consistency. It hasn't been checked against measurements. A search with twice the effort, from another seed, found a lower form, by over 0.02 J/m², in 0 of 40 bare films that keep their phase. The largest gain was 0.00 J/m², or 0% of their mean surface energy. The records give the forms so found, but a film with no such start may have missed as much."}, {"for": ["1 × (F⁻ added on the polarisation's positive face and O replaced by F on its negative one)"], "about": "Single points, in VASP unless another code is named, on r²SCAN+rVV10 structures that the learned potential PET-MAD searched, at 0 K with static nuclei. One-shot HSE06 is HSE06's energy and levels on r²SCAN+rVV10's orbitals, without self-consistency. It hasn't been checked against measurements. A search with twice the effort, from another seed, found a lower form, by over 0.02 J/m², in 3 of 34 films with an ending or moved ions that keep their phase. The largest gain was 0.09 J/m², or 8% of their mean surface energy. The records give the forms so found, but a film with no such start may have missed as much."}, {"for": ["1 × (OH⁻ added on the polarisation's positive face and H⁺ added on its negative one)"], "about": "Single points, in VASP unless another code is named, on r²SCAN+rVV10 structures that the learned potential PET-MAD searched, at 0 K with static nuclei. One-shot HSE06 is HSE06's energy and levels on r²SCAN+rVV10's orbitals, without self-consistency. It hasn't been checked against measurements. A search with twice the effort, from another seed, found a lower form, by over 0.02 J/m², in 3 of 34 films with an ending or moved ions that keep their phase. The largest gain was 0.09 J/m², or 8% of their mean surface energy. The records give the forms so found, but a film with no such start may have missed as much. With hydrogen on the faces, the levels depend on which of several nearly tied arrangements is lowest. In 33 of our first 94 watered films with several forms, those within 0.1 eV of each other differed by over 0.5 eV in the vacuum's step, and by up to 1.9 eV, or 30% of an ionisation energy."}], "members": [{"member": "nothing", "note": "Its faces have over 11 μC/cm² of uncancelled charge.", "r²SCAN+rVV10": 1.76, "r²SCAN": 1.77, "PBEsol": 1.61, "LDA": 1.6}, {"member": "1 × (F⁻ added on the polarisation's positive face and O replaced by F on its negative one)", "r²SCAN+rVV10": -0.59, "r²SCAN": -0.59, "PBEsol": -0.53, "LDA": -0.51}, {"member": "1 × (OH⁻ added on the polarisation's positive face and H⁺ added on its negative one)", "r²SCAN+rVV10": -0.43, "r²SCAN": -0.43, "PBEsol": -0.41, "LDA": -0.4}], "agreement": {"margin": 0.05, "all methods": {"on_each_member's_sign": {"agree": 3, "disagree": 0}, "on_each_pair's_order": {"agree": 3, "disagree": 0}}, "r²SCAN against r²SCAN+rVV10": {"on_each_member's_sign": {"agree": 3, "disagree": 0}, "on_each_pair's_order": {"agree": 3, "disagree": 0}, "mean_difference": 0.00333, "mean_absolute_difference_as_percent_of_the_mean_size": 0.4, "mean_absolute_difference_in_changes_between_members_as_percent_of_their_mean_size": 0.4}, "PBEsol against r²SCAN+rVV10": {"on_each_member's_sign": {"agree": 3, "disagree": 0}, "on_each_pair's_order": {"agree": 3, "disagree": 0}, "mean_difference": -0.0233, "mean_absolute_difference_as_percent_of_the_mean_size": 8.3, "mean_absolute_difference_in_changes_between_members_as_percent_of_their_mean_size": 8.9}, "LDA against r²SCAN+rVV10": {"on_each_member's_sign": {"agree": 3, "disagree": 0}, "on_each_pair's_order": {"agree": 3, "disagree": 0}, "mean_difference": -0.0167, "mean_absolute_difference_as_percent_of_the_mean_size": 9.7, "mean_absolute_difference_in_changes_between_members_as_percent_of_their_mean_size": 10.2}}}, {"quantity": "the polar shift in the film's middle, as a percentage of the crystal's", "methods_and_checks": [{"for": ["nothing"], "about": "Single points, in VASP unless another code is named, on r²SCAN+rVV10 structures that the learned potential PET-MAD searched, at 0 K with static nuclei. One-shot HSE06 is HSE06's energy and levels on r²SCAN+rVV10's orbitals, without self-consistency. It hasn't been checked against measurements. A search with twice the effort, from another seed, found a lower form, by over 0.02 J/m², in 0 of 40 bare films that keep their phase. The largest gain was 0.00 J/m², or 0% of their mean surface energy. The records give the forms so found, but a film with no such start may have missed as much."}, {"for": ["1 × (F⁻ added on the polarisation's positive face and O replaced by F on its negative one)"], "about": "Single points, in VASP unless another code is named, on r²SCAN+rVV10 structures that the learned potential PET-MAD searched, at 0 K with static nuclei. One-shot HSE06 is HSE06's energy and levels on r²SCAN+rVV10's orbitals, without self-consistency. It hasn't been checked against measurements. A search with twice the effort, from another seed, found a lower form, by over 0.02 J/m², in 3 of 34 films with an ending or moved ions that keep their phase. The largest gain was 0.09 J/m², or 8% of their mean surface energy. The records give the forms so found, but a film with no such start may have missed as much."}, {"for": ["1 × (OH⁻ added on the polarisation's positive face and H⁺ added on its negative one)"], "about": "Single points, in VASP unless another code is named, on r²SCAN+rVV10 structures that the learned potential PET-MAD searched, at 0 K with static nuclei. One-shot HSE06 is HSE06's energy and levels on r²SCAN+rVV10's orbitals, without self-consistency. It hasn't been checked against measurements. A search with twice the effort, from another seed, found a lower form, by over 0.02 J/m², in 3 of 34 films with an ending or moved ions that keep their phase. The largest gain was 0.09 J/m², or 8% of their mean surface energy. The records give the forms so found, but a film with no such start may have missed as much. With hydrogen on the faces, the levels depend on which of several nearly tied arrangements is lowest. In 33 of our first 94 watered films with several forms, those within 0.1 eV of each other differed by over 0.5 eV in the vacuum's step, and by up to 1.9 eV, or 30% of an ionisation energy."}], "members": [{"member": "nothing", "note": "Its faces have over 11 μC/cm² of uncancelled charge.", "r²SCAN+rVV10": 75.0}, {"member": "1 × (F⁻ added on the polarisation's positive face and O replaced by F on its negative one)", "r²SCAN+rVV10": 101.0}, {"member": "1 × (OH⁻ added on the polarisation's positive face and H⁺ added on its negative one)", "r²SCAN+rVV10": 103.0}]}]}